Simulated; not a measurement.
{"formula": "PH4I", "space_group": "P4/nmm", "property": "refractive index and optical absorption", "method": {"name": "r²SCAN with spin–orbit coupling, by independent particles, with the shift that would give HSE06's gap without the coupling, and without excitons, local fields or phonons", "program": "dft", "known_error": "In our tests it missed 15 measured gaps of compounds of Tl, Pb or Bi by 0.4 eV on average, mostly too low, and eight refractive indices were 4% too high."}, "notes": ["Each transition is smeared by 0.1 eV, which limits how well an onset is placed.", "The onsets rest on HSE06's gap, which is too narrow in such crystals, and leave out excitons, which lower a real edge and so take back much of that error, or reverse it. In our two tests, that gap lay 0.3 and 0.4 eV above the measured edge of absorption.", "The remaining notes are on the crystal's structure and ground state.", "In a crystal of molecules, the gap in r²SCAN+rVV10 was typically 35 to 45% narrower than by G₀W₀ in our tests.", "With spin–orbit coupling a gap in r²SCAN+rVV10 is usually too narrow, so it needn't be nearer the real one than the gap without."], "structure": {"origin_choice": 2, "cell": {"a": 6.248, "c": 4.628}, "sites": [["P", "2a", 0.75, 0.25, 0], ["H", "8i", 0.25, 0.5674, 0.178], ["I", "2c", 0.25, 0.25, 0.6089]], "relaxed_in": "r²SCAN+rVV10", "starting_structure": "a calculated one from the Materials Project"}, "values": {"refractive_index_at_long_wavelengths": 2.04, "electronic_permittivity": 4.14, "refractive_index_at_589_nm": 2.11, "refractive_index_at_589_nm_by_polarisation": {"across c": 2.1, "along c": 2.14}, "birefringence_at_long_wavelengths": 0.035, "birefringence_at_589_nm": 0.04, "abbe_number": 19, "onset_of_direct_absorption_at_1_per_μm_eV": 4.66, "onset_above_band_gap_eV": 0.14, "onset_of_direct_absorption_at_10_per_μm_eV": 4.92, "direct_absorption_at_589_nm_per_μm": 0, "efficiency_of_an_ideal_solar_cell_0.5_μm_thick_by_direct_absorption_percent": 0.0}, "ground_state": {"method": "r²SCAN+rVV10", "program": "dft", "energy_above_hull_meV_per_atom": 0, "magnetic_order": "none"}, "notes_on_the_results": {"notes": ["Every transition is moved up by 0.57 eV, which without the coupling would make the least direct gap 4.91 eV, as in HSE06. The coupling narrows r²SCAN's least direct gap by 0.28 eV, to 4.06 eV, which the shift makes 4.63 eV. It narrows r²SCAN's band gap by 0.30 eV, and the same change turns the 4.82 eV in HSE06 into 4.52 eV.", "The polarisations' onsets lie close together: their spread, from where one reaches 1 per μm to where all do, is 0.03 eV.", "Up to 12 eV, the mean ε₂, smoothed by 0.1 eV, has a peak of 10 at 5.7 eV.", "Without the coupling, by the same functional and shift, absorption would reach 1 per μm at 4.91 eV, which is 0.09 eV above its band gap of 4.82 eV; the index at 589 nm would be 2.10; the Abbe number would be 19.7; a film's efficiency would be 0.0%."]}, "run_times": {"this_property": ["r²SCAN single point, 2 runs (12 atoms): 6 s (48 k-points) and 8 s (200 k-points) on 4 vCPUs (AMD EPYC).", "r²SCAN single point with band energies, 2 runs (12 atoms, 48 k-points): 6 s (bands at 18 k-points) and 9 s (bands at 60 k-points) on 4 vCPUs (AMD EPYC).", "HSE06 single point with band energies (12 atoms, 36 k-points, bands at 7 k-points): 9 s on 16 vCPUs (AMD EPYC).", "r²SCAN+SOC single point with band energies (12 atoms, 48 k-points, with a search for the band edges over many further k-points): 6 s on 16 vCPUs (AMD EPYC).", "r²SCAN+SOC single point with independent-particle optics (12 atoms, 108 k-points, 13,500-point k-mesh for the optics, 130 bands): 4.7 min on 16 vCPUs (AMD EPYC).", "r²SCAN single point with independent-particle optics (12 atoms, 108 k-points, 13,500-point k-mesh for the optics, 65 bands): 40 s on 16 vCPUs (AMD EPYC).", "r²SCAN single point with independent-particle optics (12 atoms, 96 k-points, 48-point k-mesh for the optics, 65 bands, k·p interpolation between the k-points): 36 s on 4 vCPUs (AMD EPYC).", "Together these used 94 vCPU-minutes."]}}